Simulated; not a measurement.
{"guest": "Ti", "face": "Al₃Ti(110)", "about": "Ti in place of Al, from the face inwards. That bears on whether it gathers at the face of a growing film of Al3Ti, or is buried in it. The face was cut from the crystal with a = 3.83, c = 8.61 Å, with Al outermost.", "method": "Plane-wave PAW DFT in VASP 6.6.1, with its usual datasets at 450 eV. rev-vdW-DF2 made the structures, from the proposals of the learned potential PET-MAD. RPBE, BEEF-vdW and r²SCAN+rVV10 are single points on those, with all lengths scaled to each one's own lattice. The face is an ideal one, in a small cell with no other defect, and energies are electronic unless they say otherwise. The slab is Al42Ti12, 10.8 Å thick with its lowest 18 atoms held, in a cell of 0.70 nm² by 24.3 Å. Its k-mesh is 3×3 for structures and 4×4 shifted for energies, which are extrapolated from a Gaussian smearing of 0.2 eV, and have a dipole correction. The slab's runs have no spin, and each state was tested for a magnet from one start in rev-vdW-DF2. Against rev-vdW-DF2's, lengths are +1.0% in RPBE, +0.1% in BEEF-vdW, -0.4% in r²SCAN+rVV10. The guest is counted from solid Ti, and the atom that it replaces from solid Al, which needn't be in equilibrium with this compound.", "search": "One Al atom was replaced in each of 4 of its planes, which belong to 2 unlike sublattices. Energies are compared within each. At each site, PET-MAD relaxed 32 starts up to 1.5 Å off the site, and DFT the lowest one or two that stayed within 2.4 Å of it and left the other atoms on theirs. Any structure in which whole planes of the film had slid was set aside, even if lower, since these values are for the unfaulted film. The guest may be lower between the atoms, on top of the face, or where a neighbour has filled the site, none of which is sought here, and nor is any barrier.", "known_errors": ["Our check against measurements, mostly quoted ones, had only lone atoms in pure metals, with no halogen and only two on a lattice site. It added the interstitials' zero-point energies. For the deepest H's energy against the enthalpy of solution in the bulk, in 14 cases (H), rev-vdW-DF2 was off by a mean 0.11 eV (24% of their mean size), and by 21% in the changes between them, which met our mark. The first figure is 42% in RPBE, 52% in BEEF-vdW and 23% in r²SCAN+rVV10. For the face's state against the deepest, beside the enthalpy of segregation, in 15 cases (C, S, Si and H), rev-vdW-DF2 was off by a mean 0.29 eV (23% of their mean size), and by 56% in the changes between them, which missed our mark. The first figure is 25% in RPBE, 25% in BEEF-vdW and 30% in r²SCAN+rVV10. Those on a lattice site were off by 0.70 eV (50%) and 0.75 eV (79%), against measurements that we had marked beforehand as weak.", "In random samples, the differences between a case's states and tops moved by a mean 0.01 eV (1% of their mean size) and at most 0.10 eV, in 174 cases, with two more k-points each way in rev-vdW-DF2. Lone atoms' formation energies then moved by a mean 0.01 eV (1% of their mean size) and at most 0.14 eV, in 171 cases. The Bader charges' grid wasn't tested.", "Our DFT code, a second code with its own datasets, differed on the energies between states and tops by a mean 0.02 eV (1% of their mean size) and at most 0.14 eV, in 122 cases, and in r²SCAN+rVV10 by a mean 0.02 eV (1% of their mean size) and at most 0.15 eV, in 122 cases. It didn't repeat the formation energies.", "On lattice sites, a larger slab moved those differences in rev-vdW-DF2 by a mean 0.11 eV (13% of their mean size) and at most 0.53 eV, in 18 cases, and the formation energies by a mean 0.09 eV (5% of their mean size) and at most 0.59 eV, in 20 cases.", "Between the atoms, a larger slab moved those differences in rev-vdW-DF2 by a mean 0.08 eV (4% of their mean size) and at most 0.37 eV, in 9 cases, and the formation energies by a mean 0.05 eV (4% of their mean size) and at most 0.20 eV, in 9 cases.", "With three times the starts, on the same potential, 1 of 119 states and 1 of 15 tops were new or over 0.05 eV lower."], "sites": [{"site_under_the_outermost_atoms_Å": 0.0, "sublattice": "A", "the_guest_lies": "in the site", "formation_energy_eV": {"rev-vdW-DF2": 1.16, "RPBE": 1.05, "BEEF-vdW": 1.08, "r²SCAN+rVV10": 1.22, "range": "0.17 eV, 15% of their mean size", "signs": "agree"}, "energy_over_that_at_5.4_Å_eV": {"rev-vdW-DF2": 0.38, "RPBE": 0.31, "BEEF-vdW": 0.29, "r²SCAN+rVV10": 0.38, "range": "0.09 eV, 26% of their mean size", "signs": "agree"}, "in_rev-vdW-DF2": {"move_off_the_site_Å": 0.09, "height_over_the_clean_face's_outermost_atoms_Å": 0.09, "nearest_neighbours_Å": {"Al": [2.68, 2.74, 2.74, 2.8, 2.8], "Ti": [2.85, 2.85]}, "bader_charge_e": 0.55, "largest_move_of_a_film_atom_Å": 0.06, "it_and_its_neighbours_Å": "Ti 0.00 0.00 0.09; Al 0.00 0.00 -2.60; Al -2.41 -1.30 0.04; Al 2.41 1.30 0.04; Al -2.20 1.24 -1.11; Al 2.20 -1.24 -1.11; Ti 0.19 2.50 -1.25; Ti -0.19 -2.51 -1.25"}}, {"site_under_the_outermost_atoms_Å": 1.1, "sublattice": "B", "the_guest_lies": "in the site", "formation_energy_eV": {"rev-vdW-DF2": 0.31, "RPBE": 0.3, "BEEF-vdW": 0.31, "r²SCAN+rVV10": 0.34, "range": "0.04 eV, 13% of their mean size", "signs": "agree"}, "energy_over_that_at_4.0_Å_eV": {"rev-vdW-DF2": 0.02, "RPBE": 0.0, "BEEF-vdW": 0.01, "r²SCAN+rVV10": 0.02, "range": "0.02 eV, of values near zero", "signs": "too near zero to tell"}, "in_rev-vdW-DF2": {"move_off_the_site_Å": 0.22, "height_over_the_clean_face's_outermost_atoms_Å": -1.32, "nearest_neighbours_Å": {"Ti": [2.75, 2.75, 2.77], "Al": [2.81, 2.81, 2.81, 2.81, 2.86, 2.86, 2.86, 2.86]}, "bader_charge_e": 0.65, "largest_move_of_a_film_atom_Å": 0.11, "it_and_its_neighbours_Å": "Ti 0.00 0.00 -1.32; Ti -2.43 -1.29 -1.24; Ti 2.43 1.29 -1.24; Ti 0.00 0.00 -4.09; Al 0.23 2.46 0.02; Al -2.16 1.19 0.02; Al 2.16 -1.19 0.02; Al -0.23 -2.46 0.02; Al 0.20 2.53 -2.64; Al -0.20 -2.53 -2.64; Al 2.21 -1.26 -2.64; Al -2.21 1.26 -2.64"}}, {"site_under_the_outermost_atoms_Å": 4.0, "sublattice": "B", "the_guest_lies": "in the site", "formation_energy_eV": {"rev-vdW-DF2": 0.29, "RPBE": 0.3, "BEEF-vdW": 0.3, "r²SCAN+rVV10": 0.32, "range": "0.03 eV, 10% of their mean size", "signs": "agree"}, "in_rev-vdW-DF2": {"move_off_the_site_Å": 0.01, "height_over_the_clean_face's_outermost_atoms_Å": -3.96, "nearest_neighbours_Å": {"Ti": [2.75, 2.76, 2.76, 2.82], "Al": [2.85, 2.85, 2.85, 2.85, 2.88, 2.88, 2.88, 2.88]}, "bader_charge_e": 0.56, "largest_move_of_a_film_atom_Å": 0.11, "it_and_its_neighbours_Å": "Ti 0.00 0.00 -3.96; Ti 0.00 0.00 -6.70; Ti -2.44 -1.29 -4.01; Ti 2.44 1.29 -4.01; Ti 0.00 0.00 -1.14; Al 0.21 2.50 -2.62; Al 2.19 -1.23 -2.62; Al -2.19 1.23 -2.62; Al -0.21 -2.50 -2.62; Al -2.19 1.24 -5.35; Al -0.20 -2.51 -5.35; Al 0.21 2.51 -5.35; Al 2.19 -1.24 -5.35"}}, {"site_under_the_outermost_atoms_Å": 5.4, "sublattice": "A", "the_guest_lies": "in the site", "formation_energy_eV": {"rev-vdW-DF2": 0.78, "RPBE": 0.74, "BEEF-vdW": 0.79, "r²SCAN+rVV10": 0.84, "range": "0.10 eV, 13% of their mean size", "signs": "agree"}, "in_rev-vdW-DF2": {"move_off_the_site_Å": 0.03, "height_over_the_clean_face's_outermost_atoms_Å": -5.33, "nearest_neighbours_Å": {"Al": [2.72, 2.73, 2.73, 2.76, 2.87, 2.87, 2.88, 2.88], "Ti": [2.85, 2.85, 2.86, 2.86]}, "bader_charge_e": 0.69, "largest_move_of_a_film_atom_Å": 0.05, "it_and_its_neighbours_Å": "Ti 0.00 0.00 -5.33; Al 0.00 0.00 -2.60; Al 2.41 1.28 -5.35; Al -2.41 -1.28 -5.35; Al 0.00 0.00 -8.08; Ti -0.20 -2.52 -4.01; Ti 0.20 2.52 -4.01; Ti -2.20 1.26 -6.65; Ti 2.20 -1.26 -6.65; Al -2.19 1.26 -3.96; Al 2.19 -1.26 -3.96; Al 0.20 2.51 -6.71; Al -0.20 -2.51 -6.71"}}], "run_times": ["rev-vdW-DF2 single points on a crystal at several volumes in VASP, 3 runs (1 to 4 atoms): 364 to 546 s each on 16 vCPUs (AMD EPYC).", "RPBE single points on a crystal at several volumes in VASP, 3 runs (1 to 4 atoms): 19 to 63 s each on 16 vCPUs (AMD EPYC).", "BEEF-vdW single points on a crystal at several volumes in VASP, 3 runs (1 to 4 atoms): 347 to 553 s each on 16 vCPUs (AMD EPYC).", "r²SCAN+rVV10 single points on a crystal at several volumes in VASP, 3 runs (1 to 4 atoms): 100 to 242 s each on 16 vCPUs (AMD EPYC).", "a search with the learned potential PET-MAD, 5 runs (54 atoms): 29 to 58 s each on 16 vCPUs (AMD EPYC).", "rev-vdW-DF2 relaxation of a slab in VASP, with the learned potential PET-MAD choosing the steps, 6 runs (54 atoms): 420 to 1,135 s each on 16 vCPUs (AMD EPYC).", "rev-vdW-DF2 single point on a slab in VASP, with Bader's charges by critic2, 5 runs (54 atoms): 345 to 1,061 s each on 16 vCPUs (AMD EPYC, Intel Xeon).", "RPBE, BEEF-vdW and r²SCAN+rVV10 single points on a slab in VASP, 5 runs (54 atoms): 1,276 to 3,726 s each on 16 vCPUs (AMD EPYC, Intel Xeon).", "rev-vdW-DF2 test for spin in VASP, 5 runs (54 atoms): 789 to 4,301 s each on 16 vCPUs (AMD EPYC, Intel Xeon)."]}